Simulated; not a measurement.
{"formula": "Mg2Te3", "space_group": "C2/c", "property": "spin–orbit splittings at the band edges", "method": {"name": "r²SCAN with spin–orbit coupling", "program": "dft", "known_error": "In our tests on 11 semiconductors with no atom heavier than tellurium, r²SCAN's split-off energies were typically 5% under the measured ones (in Carrier and Wei, arXiv:cond-mat/0403409), while its gaps are usually too narrow, and its spin splittings have had only one test against measurement (Sakano et al., arXiv:1205.3005)."}, "notes": ["The bands, and so the gap, were made self-consistent with spin–orbit coupling, with no atom moved.", "The crystal has an inversion, which with time reversal keeps every level twofold, so no band's spins are split.", "Coordinates of k are in the reciprocal axes of the conventional cell.", "The remaining notes are on the crystal's structure and ground state.", "The gap in r²SCAN+rVV10 is typically 20 to 30% too narrow, by our tests."], "values": {"r²SCAN_gap_without_the_coupling_eV": 1.61, "r²SCAN_gap_with_the_coupling_eV": 1.57, "valence_top_at": "zone-boundary point k = (0.5, 0.5, 0)", "conduction_bottom_at": "near k = (0, 0.26, 0)", "valence_spin_splitting_meV": 0, "valence_spin_splitting_coefficient_α_eV_Å": 0, "conduction_spin_splitting_meV": 0, "conduction_spin_splitting_coefficient_α_eV_Å": 0}, "structure": {"cell": {"a": 11.907, "b": 6.109, "c": 8.158, "beta": 103.43}, "sites": [["Mg", "8f", 0.12, 0.1897, 0.1001], ["Te", "4e", 0, 0.8727, 0.25], ["Te", "8f", 0.1818, 0.4246, 0.4144]], "relaxed_in": "r²SCAN+rVV10", "starting_structure": "a calculated one from the Open Quantum Materials Database"}, "ground_state": {"method": "r²SCAN+rVV10", "program": "dft", "energy_above_hull_meV_per_atom": 84, "magnetic_order": "none"}, "notes_on_the_results": {"notes": ["Without the coupling, neither edge is a threefold level that lies clear of the other bands, so no split-off energy is given."]}, "run_times": {"this_property": ["r²SCAN single point, 2 runs (10 atoms): 7 s (30 k-points) and 20 s (144 k-points) on 4 vCPUs (AMD EPYC).", "r²SCAN single point with band energies, 2 runs (10 atoms, 30 k-points): 9 s (bands at 88 k-points) and 10 s (bands at 73 k-points) on 16 vCPUs (AMD EPYC).", "r²SCAN single point with band energies, 2 runs (10 atoms, 30 k-points): 8 s (bands at 9 k-points) and 20 s (bands at 55 k-points) on 4 vCPUs (AMD EPYC).", "r²SCAN+SOC single point with band energies (10 atoms, 30 k-points, with a search for the band edges over many further k-points): 22 s on 16 vCPUs (AMD EPYC).", "Together these used 15 vCPU-minutes."]}}